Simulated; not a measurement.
{"formula": "CaHfO3", "space_group": "P4mm", "property": "Pockels effect", "method": {"name": "r²SCAN perturbation theory for χ⁽²⁾, the Raman tensors, the Born charges and the vibrations at Γ, in a clamped cell at 0 K and at low optical frequency", "program": "The DFT code, with our own scripts for combining those by Veithen, Gonze and Ghosez's formula", "known_error": "In our tests on ten bulk crystals with gaps over 1.5 eV in r²SCAN, a main entry was typically 16% from the measured one and 0.6 to 1.3 times it, but three or four times off against films of AlN and GaN, and other entries were rougher."}, "notes": ["r is in Voigt's notation, with x, y and z along a, b and c. Symmetry gives the entries that aren't listed, and all change sign in the inverted crystal.", "Each largest value is over all polarisations of the light and directions of the field. The field's sense, which isn't given, is the one that makes r positive, and its parts' signs follow that.", "A field E changes the refractive index n by −n³rE/2.", "The values leave out spin–orbit coupling.", "The remaining notes are on the crystal's structure and ground state.", "The gap in r²SCAN is typically 20 to 30% too narrow, by our tests."], "caution": "The crystal's structure or ground state is in some doubt; see the notes after the results.", "structure": {"cell": {"a": 4.041, "c": 4.233}, "sites": [["Ca", "1a", 0, 0, 0], ["Hf", "1b", 0.5, 0.5, 0.6009], ["O", "1b", 0.5, 0.5, 0.136], ["O", "2c", 0.5, 0, 0.6801]], "relaxed_in": "r²SCAN", "starting_structure": "a guess, made by putting other elements into a known structure and scaling its cell"}, "values": {"largest_r_pm_per_V": 17.0, "largest_n3r_pm_per_V": 129, "largest_n3r_over_the_permittivity_along_the_field_pm_per_V": 3.91, "of_the_largest_r": {"light_polarised": "at θ = 44° from z, at any φ", "field": "at θ = 75° from z and at the light's φ", "electrons_part_pm_per_V": 0.86, "ions_part_pm_per_V": 16.1, "clamped_permittivity_along_the_field": 51.8, "vibrations_that_give_most": [{"frequency_cm-1": 76, "part_pm_per_V": 13.6, "kinetic_energy": "55% on Ca and 43% on O"}]}, "of_the_largest_n3r_over_the_permittivity": {"light_polarised": "at θ = 44° from z, at any φ", "field": "at θ = 21° from z and at the light's φ", "refractive_index": 1.963, "r_pm_per_V": 9.89, "electrons_part_pm_per_V": 0.8, "ions_part_pm_per_V": 9.09, "clamped_permittivity_along_the_field": 19.1, "vibrations_that_give_most": [{"frequency_cm-1": 76, "part_pm_per_V": 4.99, "kinetic_energy": "55% on Ca and 43% on O"}, {"frequency_cm-1": 295, "part_pm_per_V": 1.98, "kinetic_energy": "83% on O and 17% on Hf"}]}, "r_pm_per_V": {"r51": -16.5, "r33": -4.92, "r13": -3.72}, "electrons_parts_pm_per_V": {"r51": -0.74, "r33": -0.45, "r13": -0.71}, "ions_parts_pm_per_V": {"r51": -15.7, "r33": -4.47, "r13": -3.01}, "refractive_indices_for_light_polarised": {"across c": 1.981, "along c": 1.948}}, "ground_state": {"method": "r²SCAN", "program": "dft", "energy_above_hull_meV_per_atom": 131, "magnetic_order": "none"}, "notes_on_the_results": {"notes": ["The electrons' response keeps r²SCAN's own gap, which is about 4.3 eV on its k-mesh, though a mesh can miss the band edges. The cell is clamped, as above its acoustic resonances, so the part that a piezoelectric strain adds is left out.", "The product n³r is largest for about the same light and field as r.", "The remaining notes are on the crystal's structure and ground state.", "The crystal's relaxation moved far from the starting structure.", "The crystal lies 131 meV per atom above another structure of this formula, one from the Materials Project in space group Pnma."]}, "run_times": {"this_property": ["r²SCAN DFPT Raman tensors and χ⁽²⁾ with their ground state (5 atoms, 4×4×4 k-mesh, 7×7×7 k-mesh for the density and further k-points of its own for the field's response): 56 s on 16 vCPUs (Intel Xeon).", "r²SCAN DFPT Γ-point phonons, permittivity and Born charges with their ground state (5 atoms, 128 k-points, further k-points of its own for the field's response): 14 s on 4 vCPUs (AMD EPYC).", "Together these used 16 vCPU-minutes."]}}